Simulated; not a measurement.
{"material": "A free film of monoclinic (P2₁/c) Hf0.5Zr0.5O2 with (110) faces, 8 layers of cations thick, at its crystal's own lattice, with 3 × (HF taken up) on each face of the cell", "series": ["A free film of monoclinic (P2₁/c) Hf0.5Zr0.5O2 with (110) faces, 8 layers of cations thick, at its crystal's own lattice, with both faces ended alike. What changes is the ending.", "A free film of a compound in the phase monoclinic (P2₁/c) with (110) faces, 8 layers of cations thick, at its crystal's own lattice, with 3 × (HF taken up) on each face of the cell. What changes is the compound.", "A free film of Hf0.5Zr0.5O2 with faces that come from the fluorite cube's {110}, 8 layers of cations thick, at its crystal's own lattice, with 3 × (HF taken up) on each face of the cell. What changes is the phase and its face.", "A free film of monoclinic (P2₁/c) Hf0.5Zr0.5O2 with (110) faces, 8 layers of cations thick, at its crystal's own lattice, with n × (HF taken up) on each face of the cell. What changes is the number n."], "method": "Plane-wave PAW DFT in VASP 6.6.1, with static nuclei and a 600 eV cutoff, on a neutral periodic film of Zr8Hf8O32F6H6 with 14 Å of vacuum and a dipole correction. It was cut from the crystal's r²SCAN+rVV10 structure (indexed on a cell of 5.109, 5.208 and 5.269 Å at 90.0°, 99.2° and 90.0°), with a face of 5.269 × 7.295 Å at 96.4°. Hf and Zr fill alternate planes, which cross the film. Energies are on a 2×1 k-mesh that is shifted off Γ. Levels are on a 2×2 one with Γ, which can miss a band's edge, and so are HSE06's energies, as differences from r²SCAN+rVV10's. One-shot HSE06 is HSE06's energy and levels on r²SCAN+rVV10's orbitals, without self-consistency. There is no vibrational energy, substrate or electrode. The learned potential PET-MAD, with an electrostatic term of ours, relaxed 1206 arrangements of a face on 1 cut of the crystal, with the inside held, and then 48 whole films. With its steps, r²SCAN+rVV10 relaxed 6 structures, and this is the lowest that keeps the phase. The others ended +0.06, +0.06, +0.12, +0.18 and +0.21 eV from it. No larger cell was searched, and no other phase unless the film fell into it. Every atom was free, with no symmetry. The other functionals' values are single points on that structure and on its crystal's. By our own marks, a film keeps its phase if at most a twentieth of its middle layers' bonds break, as few are new, and as vectors they lie within 0.42 Å of the crystal's on average. A bond that moves by over 1.2 Å counts as broken.", "known_errors": ["We have no measured energy for this sort of ending.", "The crystals' ionisation energies in HSE06, one-shot or self-consistent, against 9 from photoemission on oxides and GaN: 7% off on average (our mark is 10%), and 3 are too large in size; the changes between them are 71% off (mark 50%), and 24 of 27 go the right way. This missed our marks.", "A search with twice the effort, from another seed, found a lower form, by over 0.02 J/m², in 3 of 34 films with an ending or moved ions that keep their phase. The largest gain was 0.09 J/m², or 8% of their mean surface energy.", "The records give the forms so found, but a film with no such start may have missed as much.", "With hydrogen on the faces, the levels depend on which of several nearly tied arrangements is lowest. In 33 of our first 94 watered films with several forms, those within 0.1 eV of each other differed by over 0.5 eV in the vacuum's step, and by up to 1.9 eV, or 30% of an ionisation energy.", "In PBEsol, Quantum ESPRESSO's energies for each area differ from VASP's by 1.1% on average, in 82 of our bare films.", "On average over the 306 of our bare Hf0.5Zr0.5O2 films that had both, one-shot HSE06 differs from self-consistent HSE06 by 0.2% in the energy for each area, +0.05 eV (+0.6%) in the ionisation energy and +0.13 eV (+2.4%) in the gap."], "thickness_at_the_crystal's_density_nm": 1.45, "r²SCAN+rVV10_phase": "Of the 78 bonds that its middle has as cut, it has broken 0, and it has made 0 new. As vectors they lie 0.04 Å from the crystal's. The coordination there is 6.7. So it keeps its phase.", "energies": {"about": "The film's energy over that of its crystal and the gases, for the area of its two faces, so it's their mean. The cell takes up 6 HF, as free molecules at 0 K.", "surface_energy_J_per_m2": {"r²SCAN+rVV10": -0.879, "r²SCAN": -0.973, "PBEsol": -0.899, "LDA": -1.106, "one-shot HSE06": -0.863}, "the_compound's_usual_phase": "monoclinic (P2₁/c)", "the_film's_energy_over_that_phase's_crystal_and_the_gases_meV_per_cation": {"r²SCAN+rVV10": -261.6, "r²SCAN": -289.5, "PBEsol": -267.9, "LDA": -329.5, "one-shot HSE06": -257.1}, "its_own_crystal's_part_of_that_meV_per_cation": {"r²SCAN+rVV10": 0.4, "r²SCAN": 0.3, "PBEsol": 0.1, "LDA": 0.3, "one-shot HSE06": 0.1}, "coverage": "7.85 × (HF taken up) per nm²", "energy_of_the_change_from_the_bare_film_eV": {"for": "each (HF taken up)", "r²SCAN+rVV10": -2.132, "r²SCAN": -2.025, "PBEsol": -1.867, "LDA": -2.182, "one-shot HSE06": -1.833, "methods_agree_on_the_sign": "yes"}}, "r²SCAN+rVV10_stress": {"about": "The film's stress beyond its crystal's, as the mean of its two faces. It's positive where a face would shrink, and x is along the cell's first axis.", "surface_stress_N_per_m": {"xx": 0.67, "yy": -0.03, "xy": 0.22}}, "levels_eV": {"the_top's_vacuum_over_the_bottom's": {"r²SCAN+rVV10": -0.12, "r²SCAN": -0.12, "PBEsol": -0.11, "LDA": -0.1}, "about_the_edges": "Against the vacuum beside each face. The film's own edges are its last filled and first empty levels, wherever in the film they lie. The crystal's edges are those of the bulk, placed by the mean potential at the middle layers' cations, so they leave out surface states and confinement.", "the_film's_own_edges": {"r²SCAN+rVV10": {"top": {"ionisation_energy": 7.97, "electron_affinity": 3.48}, "bottom": {"ionisation_energy": 8.09, "electron_affinity": 3.6}, "gap": 4.5}, "one-shot HSE06": {"top": {"ionisation_energy": 8.71, "electron_affinity": 3.02}, "bottom": {"ionisation_energy": 8.83, "electron_affinity": 3.14}, "gap": 5.69}}, "the_crystal's_edges": {"r²SCAN+rVV10": {"top": {"ionisation_energy": 7.96, "electron_affinity": 3.63}, "bottom": {"ionisation_energy": 8.08, "electron_affinity": 3.75}, "gap": 4.32}, "one-shot HSE06": {"top": {"ionisation_energy": 8.69, "electron_affinity": 3.18}, "bottom": {"ionisation_energy": 8.81, "electron_affinity": 3.3}, "gap": 5.5}}, "change_in_the_crystal's_ionisation_energy_from_the_bare_film_as_the_faces'_mean": {"r²SCAN+rVV10": 1.89, "one-shot HSE06": 1.89, "methods_agree_on_the_sign": "yes"}}, "r²SCAN+rVV10_structure": {"about": "Coordinations are Hoppe's effective ones, with their weighted bond lengths. An anion's charge is Bader's, with its hydrogens'. A face's anions are those down to 1.2 Å under its outer layer of cations.", "space_group_within_0.05_A": "P1", "its_cut_leaves_two_like_faces": true, "the_crystal": {"coordination": 6.7, "bond_A": 2.134, "bader_charge_e": 2.66, "anions": ["4 O on 3 cations at 2.09 Å, -1.31 e", "4 O on 4 cations at 2.20 Å, -1.36 e"]}, "layers_of_cations_from_the_top": {"coordination": [6.4, 6.8, 6.7, 6.8, 6.7, 6.7, 6.7, 6.5], "bond_A": [2.103, 2.128, 2.136, 2.136, 2.135, 2.136, 2.126, 2.106], "bader_charge_e": [2.71, 2.68, 2.66, 2.67, 2.67, 2.67, 2.68, 2.71]}, "spacings_between_them_A": [1.575, 2.064, 1.548, 2.086, 1.549, 2.063, 1.578], "their_changes_from_the_crystal's_percent": [4.2, -2.2, 2.3, -1.2, 2.4, -2.2, 4.3], "each_face's_anions_and_any_foreign_ones_inside": {"top": ["2 F on 1 cation at 1.98 Å, -0.74 e", "1 F on 2 cations at 2.16 Å, -0.78 e", "3 O on 3 cations at 2.08 Å, -1.30 e", "1 OH on 3 cations at 2.27 Å, -0.68 e", "1 OH2 on 1 cation at 2.20 Å, +0.06 e"], "bottom": ["2 F on 1 cation at 1.98 Å, -0.74 e", "1 F on 2 cations at 2.14 Å, -0.77 e", "3 O on 3 cations at 2.08 Å, -1.30 e", "1 OH on 3 cations at 2.28 Å, -0.68 e", "1 OH2 on 1 cation at 2.22 Å, +0.05 e"]}, "cell_A": [[5.269, 0.0, 0.0], [-0.817, 7.249, 0.0], [0.0, 0.0, 30.3]], "fractional_positions": {"H": "0.2769 0.0573 0.7691; 0.5255 0.1927 0.7583; 0.5014 0.5301 0.7451; 0.5388 0.2709 0.2552; 0.5150 0.6174 0.2406; 0.7631 0.7550 0.2309", "F": "0.1637 0.8199 0.7650; 0.8320 0.2170 0.7593; 0.5577 0.8965 0.7117; 0.4898 0.9059 0.2896; 0.2116 0.5912 0.2402; 0.8766 0.9911 0.2363", "O": "0.3358 0.1827 0.7590; 0.3965 0.5153 0.7189; 0.9095 0.5319 0.7087; 0.0593 0.0118 0.6886; 0.7404 0.2405 0.6697; 0.2614 0.3456 0.6491; 0.4035 0.7362 0.6435; 0.9006 0.7314 0.6419; 0.4727 0.0353 0.5968; 0.9739 0.0475 0.5949; 0.6295 0.4303 0.5928; 0.1432 0.5314 0.5696; 0.8262 0.7651 0.5498; 0.3401 0.8589 0.5282; 0.9845 0.2452 0.5246; 0.4848 0.2536 0.5229; 0.5545 0.5518 0.4770; 0.0550 0.5617 0.4751; 0.7045 0.9489 0.4729; 0.2189 0.0462 0.4506; 0.9024 0.2802 0.4306; 0.4154 0.3770 0.4083; 0.0652 0.7593 0.4048; 0.5662 0.7702 0.4033; 0.1384 0.0756 0.3580; 0.6351 0.0689 0.3566; 0.7822 0.4640 0.3517; 0.3034 0.5706 0.3305; 0.9873 0.7995 0.3113; 0.1301 0.2756 0.2915; 0.6449 0.2873 0.2812; 0.7047 0.6281 0.2400", "Hf": "0.0758 0.2838 0.7100; 0.6286 0.4974 0.6581; 0.1696 0.8012 0.5884; 0.7027 0.0182 0.5379; 0.2490 0.3180 0.4689; 0.7814 0.5309 0.4172; 0.3255 0.8354 0.3509; 0.8727 0.0505 0.2994", "Zr": "0.1655 0.7586 0.7016; 0.7126 0.9740 0.6495; 0.2569 0.2787 0.5830; 0.7896 0.4918 0.5314; 0.3356 0.7912 0.4627; 0.8688 0.0084 0.4121; 0.4102 0.3131 0.3422; 0.9659 0.5260 0.2896"}}, "run_times": ["a crystal's r²SCAN+rVV10 relaxation in VASP, with steps from PET-MAD, 2 runs (12 atoms): 255 to 263 s each on 16 vCPUs (AMD EPYC).", "a search of the faces with the learned potential PET-MAD, 5 runs (48 to 60 atoms): 259 to 689 s each on 16 vCPUs (AMD EPYC, Intel Xeon).", "a film's r²SCAN+rVV10 relaxation in VASP, with steps from PET-MAD, 7 runs (48 to 60 atoms): 281 to 781 s each on 16 vCPUs (AMD EPYC, Intel Xeon).", "relaxations with the learned potential PET-MAD, 2 runs (48 to 60 atoms): 29 to 43 s each on 8 vCPUs (AMD EPYC).", "a film's single points in VASP, in r²SCAN+rVV10, r²SCAN, PBEsol and the LDA, with Bader's charges by critic2, 2 runs (48 to 60 atoms): 765 to 811 s each on 16 vCPUs (AMD EPYC).", "a film's one-shot HSE06 single point in VASP, after one in r²SCAN+rVV10, 2 runs (48 to 60 atoms): 810 to 889 s each on 16 vCPUs (AMD EPYC, Intel Xeon).", "a crystal's single points in VASP, in r²SCAN+rVV10, r²SCAN, PBEsol and the LDA, with Bader's charges by critic2 (12 atoms): 167 s on 8 vCPUs (AMD EPYC).", "a crystal's one-shot HSE06 single point in VASP, after one in r²SCAN+rVV10, 3 runs (12 atoms): 180 to 282 s each on 8 vCPUs (AMD EPYC).", "a crystal's single points in VASP, in r²SCAN+rVV10, r²SCAN, PBEsol and the LDA, with Bader's charges by critic2, 2 runs (12 atoms): 261 to 322 s each on 16 vCPUs (AMD EPYC).", "a film's HSE06 single point in VASP, after one in r²SCAN+rVV10 (48 atoms): 5,384 s on 32 vCPUs (AMD EPYC).", "a crystal's HSE06 single point in VASP, after one in r²SCAN+rVV10 (12 atoms): 856 s on 32 vCPUs (AMD EPYC).", "a molecule's r²SCAN+rVV10 relaxation in VASP, and its single points in the other functionals (2 atoms): 496 s on 16 vCPUs (AMD EPYC)."]}